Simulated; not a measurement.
{"step": "Ir(EtCp)(chd)* → Ir(cyclo[C(CHCH3)CHCHCHCH])(chd)* + H*", "abbreviations": {"EtCp": "ethylcyclopentadienyl, C7H9", "chd": "1,3-cyclohexadiene, C6H8"}, "face": "Ir(211)", "about": "Part of a network of reactions for the thermal atomic layer deposition of Ir on itself. The slab was cut from the crystal at rev-vdW-DF2's lattice (a = 3.859 Å), and is 8.5 Å thick, with its lowest 50% of atoms held. It has (111) terraces three atoms wide, between (100) steps. In rev-vdW-DF2's tests of this slab with Cl, CO and an adatom, a finer k-mesh than the energies' moved an energy of adsorption by up to 0.008 eV (0.4%), a wider cell (where the site was the same) by 0.009 eV (0.5%), and more held layers by 0.02 eV (1.2%), where the percentages are of those energies' mean size.", "method": "Plane-wave PAW DFT in our DFT code. rev-vdW-DF2 made the structures and vibrations, from starts that learned potentials proposed, and r²SCAN+rVV10, optB88-vdW and RPBE are single points on those structures. optB88-vdW is close kin to rev-vdW-DF2, so their agreement shows little, and RPBE has no dispersion, so it binds large fragments too weakly. A star marks what is adsorbed. Each fragment is alone in its cell on a clean face, where a film that grows is crowded and rough. Energies are electronic, with no zero-point energy unless they say so. The slab is Ir120, with its lowest 60 atoms held, in a cell of 1.82 nm² by 27.5 Å, with a dipole correction. Its k-mesh is 2×2 shifted for structures and 2×2 shifted for energies, which are extrapolated from a Gaussian smearing of 0.2 eV. Each energy had a search for lower electronic states. rev-vdW-DF2's also tested for a magnet, and the other methods have spin only where it found one. Wavenumbers are with the slab held still, so by the reduced mass the stretch of a bond to one of its atoms is too low, by up to about half where that atom is much the lighter. Reactants and products are each at their lowest found, and apart, from runs that aren't among those timed here. For a metal complex that any cycle doses, a whole silane, H2, O2, O3 and N2O, that is only among the forms in which it lands from the gas. Free molecules and solids were relaxed in rev-vdW-DF2 too, in cells and meshes of their own, and each method has one cutoff for them and the slab. Atoms count as bonded within 1.22 times the sum of their covalent radii plus 0.1 Å, and hollows of different stacking aren't told apart.", "search": "The learned potential PET-MAD began 18 scans and 40 guesses with the bonds half made, and refined the lowest, which it also tried at 24 other places. Another learned potential climbed from 32 copies of the lowest tops. DFT tried 3 of the lowest paths, and a lower one may exist. Moves between sites and conformers are taken to be faster than the step. One calculator jumped between all these structures, which is the likely cause of any warning on its trajectory's energy.", "known_errors": ["Against 15 barriers of small molecules on Ru, Rh, Ir and NiAl, derived from measurements (three are those of functionals that match molecular beams, one of them RPBE), the mean absolute error was 0.41 eV (46% of the mean size) in rev-vdW-DF2, 0.50 (55%) in r²SCAN+rVV10, 0.35 (39%) in optB88-vdW and 0.16 (18%) in RPBE. On average rev-vdW-DF2 put the 7 from the gas 0.56 eV (77%) too low, the 5 splittings on the surface 0.29 eV (31%) too low and the 3 recombinations 0.28 eV (22%) too high. In rev-vdW-DF2, 29 differences between them of over 0.2 eV (0.87 on average) were 58% off, and 86% had the right sign. So rev-vdW-DF2 missed our pass mark (0.2 eV and 25%, with differences under 50% off and 85% right in sign). RPBE met it. Trends between faces are barely tested. No measured case had a halogen, a precursor or a large ligand, or was on Mo or a silicide.", "In all 26 whole reactions that were checked against tabulated enthalpies (of metal halides, carbonyls and RuO₄), all four methods put the way from the gaseous precursor to the film too far uphill, by a mean 1.6 to 1.9 eV a molecule (47% to 57% of the mean size). Their spread doesn't show this error, and how it's shared among the steps is unknown.", "A random 162 steps were searched again on PET-MAD alone, about three times as hard and from another seed. In rev-vdW-DF2 its top was over 0.1 eV lower (about 14% of a typical barrier) in 24, and that much higher in 11. Only 10 of the lower ones were converged saddles that lead to the products, and those were at most 0.5 eV lower.", "As a test of the program alone, VASP made r²SCAN+rVV10 single points on the same structures for 1099 steps of smaller fragments without spin. Its barriers differed from our DFT code's by a mean 0.004 eV (0.6% of their mean size), and by at most 0.03."], "outcome": "The top is a saddle that was converged on DFT's forces, with a negative curvature along its mode. DFT relaxations from its two sides gave the structures before and after it. Those could stop at 0.05 eV/Å, so either may be a shelf and no true minimum. The saddle's mode hardly changes the reacting C–H distance, so it's mainly another motion, such as a turn, a slide or an approach to the slab.", "top_above_the_reactants_eV": {"rev-vdW-DF2": 0.31, "r²SCAN+rVV10": 0.26, "optB88-vdW": 0.37, "RPBE": 0.4, "range": "0.14 eV, 42% of their mean size (0.11 eV without RPBE)"}, "top_above_the_free_molecule_eV": {"rev-vdW-DF2": -4.66, "r²SCAN+rVV10": -5.43, "optB88-vdW": -4.47, "RPBE": -1.51, "range": "3.92 eV, 98% of their mean size (0.96 eV without RPBE)", "signs": "agree"}, "reaction_energy_eV": {"rev-vdW-DF2": -1.33, "r²SCAN+rVV10": -1.54, "optB88-vdW": -1.3, "RPBE": -1.12, "range": "0.42 eV, 32% of their mean size (0.24 eV without RPBE)", "signs": "agree"}, "rates": {"about": "By transition-state theory, at kT/h over the highest in free energy of the top and the two sides, with no tunnelling, diffusion or count of equivalent paths. Where two fragments meet, a constant is per site, and is to be multiplied by both coverages. The adsorbate's atoms vibrate harmonically on a rigid slab, with imaginary modes and those under 50 cm⁻¹ raised to that, which understates the entropy of what is loosely bound.", "°C": [200, 300, 400], "forward": {"rev-vdW-DF2_zero_point_change_to_the_top_eV": -0.05, "rev-vdW-DF2_prefactor_over_the_top_at_300_°C_per_s": "1.4e+12", "log10_rate_constant_per_s": {"rev-vdW-DF2": [9.4, 9.9, 10.2], "r²SCAN+rVV10": [9.9, 10.3, 10.6], "optB88-vdW": [8.7, 9.3, 9.8], "RPBE": [8.4, 9.1, 9.5], "range": [1.5, 1.2, 1.1], "range_without_RPBE": [1.2, 1.0, 0.8]}}, "backward": {"rev-vdW-DF2_zero_point_change_to_the_top_eV": 0.06, "rev-vdW-DF2_prefactor_over_the_top_at_300_°C_per_s": "4.7e+12", "log10_rate_constant_per_s": {"rev-vdW-DF2": [-5.4, -2.3, -0.1], "r²SCAN+rVV10": [-7.0, -3.6, -1.2], "optB88-vdW": [-5.7, -2.5, -0.2], "RPBE": [-4.1, -1.2, 0.9], "range": [2.9, 2.4, 2.1], "range_without_RPBE": [1.6, 1.3, 1.1]}}, "from_the_gas": {"about": "Of an ideal gas that is trapped at every collision, and then either leaves or takes this step, on 15 sites a nm².", "collisions_per_site_and_s_at_10_Pa": [4200.0, 3800.0, 3500.0], "log10_chance_per_collision": {"rev-vdW-DF2": [0.0, 0.0, 0.0], "r²SCAN+rVV10": [0.0, 0.0, 0.0], "optB88-vdW": [0.0, 0.0, 0.0], "RPBE": [0.0, 0.0, 0.0], "range": [0.0, 0.0, 0.0], "range_without_RPBE": [0.0, 0.0, 0.0]}}}, "in_rev-vdW-DF2": {"apart": {"Ir(EtCp)(chd)*": "Ir to 5 Ir; C to 1 Ir (×5)", "Ir(cyclo[C(CHCH3)CHCHCHCH])(chd)*": "Ir to 5 Ir; C to 1 Ir (×6); C to 2 Ir", "H*": "H to 2 Ir"}, "along_the_path": {"before": {"eV_against_the_top_on_the_structures_mesh": -0.17, "parting_C6–H8_Å": 1.1, "bonded": "Ir to 5 Ir; C to 1 Ir (×5)"}, "top": {"eV_against_the_top_on_the_structures_mesh": 0.0, "parting_C6–H8_Å": 1.16, "bonded": "Ir to 5 Ir; C to 1 Ir (×5)"}, "after": {"eV_against_the_top_on_the_structures_mesh": -0.76, "parting_C6–H8_Å": 2.43, "bonded": "Ir to 5 Ir; C to 1 Ir (×6); H to 2 Ir"}}, "at_the_top": {"bonds_to_the_slab_Å": {"Ir1–Ir(s)": [2.63, 2.75, 2.75, 2.77, 2.87], "C9–Ir(s)": [2.21], "C10–Ir(s)": [2.13], "C14–Ir(s)": [2.23], "C16–Ir(s)": [2.16], "C22–Ir(s)": [2.11]}, "own_bonds_Å": {"C2–C6": 1.52, "C6–H8": 1.16, "C6–C9": 1.51, "C9–C10": 1.51, "Ir1–C12": 2.27, "C10–C12": 1.52, "C12–C14": 1.53, "C9–C16": 1.48, "C14–C16": 1.44, "Ir1–C18": 2.15, "Ir1–C20": 2.27, "C18–C20": 1.42, "C20–C22": 1.49, "C22–H23": 1.15, "C22–C24": 1.53, "C24–C27": 1.54, "Ir1–C30": 2.22, "C18–C30": 1.44, "C27–C30": 1.52}, "bader_charge_e": -0.1, "bader_charges_e": {"Ir1": 0.26, "C2": 0.03, "C6": 0.01, "C9": -0.09, "C10": -0.09, "C12": -0.09, "C14": -0.09, "C16": -0.11, "C18": -0.09, "C20": -0.06, "C22": -0.13, "C24": 0.05, "C27": 0.05, "C30": -0.08}, "work_function_eV": {"clean": 5.53, "with_it": 4.34}, "d_band_centre_of_the_bonded_atoms_when_clean_eV": -2.08, "largest_move_of_a_slab_atom_Å": 0.14, "wavenumbers_cm-1": "148i 56 79 87 94 122 130 143 157 167 184 218 248 252 264 330 331 352 364 435 450 460 517 525 553 582 583 624 719 729 730 800 808 814 827 844 865 876 903 904 928 934 945 952 979 995 1014 1016 1022 1035 1061 1070 1101 1118 1123 1151 1162 1166 1171 1191 1219 1220 1272 1275 1294 1302 1327 1328 1355 1372 1382 1401 1415 1425 1430 1435 2291 2319 2867 2880 2890 2919 2924 2935 2987 2992 3019 3031 3033 3038 3055 3070 3078", "structure_Å": "Ir1 0.00 0.00 0.96; C2 1.25 5.67 2.94; H3 1.40 6.65 3.43; H4 0.68 5.02 3.62; H5 0.64 5.84 2.04; C6 2.59 5.03 2.59; H7 3.23 4.90 3.48; H8 3.19 5.81 1.99; C9 2.52 3.73 1.83; C10 1.25 3.01 1.41; H11 0.30 3.51 1.64; C12 1.37 1.57 1.87; H13 1.01 1.52 2.91; C14 2.88 1.38 1.94; H15 3.31 0.48 2.40; C16 3.51 2.67 2.11; H17 4.40 2.86 2.72; C18 0.36 -0.90 2.87; H19 1.33 -0.66 3.30; C20 0.19 -2.01 1.99; H21 1.07 -2.58 1.67; C22 -1.15 -2.65 1.85; H23 -1.00 -3.80 1.86; C24 -2.10 -2.29 2.99; H25 -1.70 -2.75 3.92; H26 -3.10 -2.71 2.82; C27 -2.17 -0.76 3.19; H28 -2.93 -0.32 2.52; H29 -2.52 -0.55 4.22; C30 -0.82 -0.09 3.01; H31 -0.72 0.87 3.53; Ir(s) -0.28 1.26 -1.33; Ir(s) 0.28 -1.44 -1.37; Ir(s) 2.16 0.28 -0.72; Ir(s) -2.49 0.80 0.03; Ir(s) -1.96 -1.90 0.05; Ir(s) 3.42 4.78 0.11; Ir(s) 1.58 3.05 -0.70; Ir(s) 3.96 2.02 0.10"}}, "notes": ["Whatever has over nine atoms other than H is in a wider cell than the rest. Each energy is taken against its own cell's clean slab."], "doubts": ["Some of these results are doubtful; see the notes after them."], "notes_on_the_results": {"doubts": ["Ir(EtCp)(chd)* has a ring that lies on the slab, and holds its Ir by only one carbon, so it's well on the way to splitting.", "Ir(cyclo[C(CHCH3)CHCHCHCH])(chd)* has a ring that lies on the slab, and holds its Ir by only one carbon, so it's well on the way to splitting."]}, "run_times": ["a search for a fragment's poses with the learned potential PET-MAD (151 atoms): 2,101 s on 16 vCPUs (AMD EPYC).", "a search for a step's saddles with the learned potential PET-MAD (151 atoms): 4,378 s on 16 vCPUs (Intel Xeon).", "rev-vdW-DF2 search for a saddle and its ends in our DFT code, with the learned potential PET-MAD choosing the steps, 2 runs (151 atoms): 1,700 to 5,089 s each on 16 vCPUs (AMD EPYC, Intel Xeon).", "rev-vdW-DF2 relaxation of a slab in our DFT code (120 atoms): 117 s on 16 vCPUs (AMD EPYC).", "rev-vdW-DF2 single point on a slab in our DFT code, with a search for lower electronic states, 3 runs (120 to 151 atoms): 104 to 699 s each on 16 vCPUs (AMD EPYC).", "r²SCAN+rVV10 single point on a slab in our DFT code, with a search for lower electronic states, 2 runs (120 to 151 atoms): 311 to 613 s each on 16 vCPUs (AMD EPYC, Intel Xeon).", "optB88-vdW single point on a slab in our DFT code, with a search for lower electronic states, 2 runs (120 to 151 atoms): 120 to 352 s each on 16 vCPUs (AMD EPYC, Intel Xeon).", "RPBE single point on a slab in our DFT code, with a search for lower electronic states, 2 runs (120 to 151 atoms): 76 to 224 s each on 16 vCPUs (AMD EPYC, Intel Xeon).", "searches for saddles and their ends with a learned potential, and not DFT (151 atoms): 27 s on one shared H100.", "rev-vdW-DF2 force constants of an adsorbate by finite differences in our DFT code, 6 runs (151 atoms): 1,686 to 5,364 s each on 16 vCPUs (AMD EPYC, Intel Xeon)."]}